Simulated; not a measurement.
{"reaction": "[AlCl2(NEtMe)]2 → 2 AlCl2(NEtMe)", "what": "Splitting the dimer of dichloro(ethylmethylamido)aluminium, in the gas", "ligands": {"NEtMe": "ethylmethylamido"}, "about": "Each species is calculated as one uncharged molecule in vacuum, in its lowest form found, whatever its form in a real solid, liquid or vapour. Molecules are chosen to fill series, and some have never been made.", "series": ["Splitting the dimer of MCl2(NEtMe), in the gas", "Splitting the dimer of Al(NEtMe)Z2, in the gas", "Splitting the dimer of AlCl2Z, in the gas"], "method": {"program": "The DFT code, in Gaussian basis sets, with all electrons and scalar relativity (X2C).", "structures": "Shapes, conformers and spins were searched with the learned potential OrbMol-v2. The lowest few of each spin were then relaxed in PBE0-D3(BJ), which also gave the harmonic vibrations. That used x2c-TZVPPall on C and H, and the energies' basis on other atoms.", "energies": "Single points on those structures, each with a search for lower electronic states, in x2c-TZVPPall (quadruple zeta from K on) with added diffuse functions, and with no counterpoise correction. Open shells are unrestricted, and so is a singlet where that lowers it. Each species has the spin that is lowest in ωB97M-V, which is the main method. ωB97M(2) is a double hybrid.", "CCSD(T)": "On restricted Hartree–Fock orbitals, in x2c-TZVPPall, plus MP2's change on going to x2c-QZVPPall with added diffuse functions. Hf to Hg instead have cc-pwCVTZ-PP and cc-pwCVQZ-PP, with core potentials. The valence is correlated, with any shells just under it, and the rest is frozen. It isn't extrapolated to a complete basis.", "thermal_terms": "An ideal gas at 1 bar, of rigid rotors with PBE0-D3(BJ)'s unscaled harmonic vibrations. The entropy of modes under about 100 cm⁻¹ is damped by Grimme's formula. Only one conformer counts, so entropies and free energies of floppy molecules are rough. All the methods share these terms, and the spin–orbit shift.", "charges_and_bond_orders": "Intrinsic charges and spin populations come from the DFT code's own form of intrinsic atomic orbitals, and bond orders are Wiberg–Mayer indices in similar orbitals.", "spin_orbit_coupling": "Only degenerate radicals' first-order lowering is counted, from their PBE0 orbitals, or for a free atom from the DFT code's built-in PBE atom."}, "check_against_measurements": "This reaction counts as unchecked, as the check had too few cases like it. On 20 measured enthalpies of splitting dimers (halides of Li, Na, K, Al, Ga, In, Sn and Fe, and Al2Me6), ωB97M-V is off by a mean of 5 kJ/mol (3.1%), and passes the marks that were set beforehand.", "check_of_the_search": "Of 139 random reactions that were searched again, with 2.5 times the effort and other random starts, 0 of 263 species and 2 of 32 saddles came out over 4 kJ/mol lower. The largest fall in a barrier was 41 kJ/mol (13%). The reaction enthalpies moved by a mean of 0.1 kJ/mol (0.04%). That leaves out 1 whose repeat hadn't ended.", "products_less_reactants": {"enthalpy_at_298_K_kJ_per_mol": {"ωB97M-V": 282.8, "PBE0-D3(BJ)": 281.2, "r²SCAN-D4": 274.7, "ωB97M(2)": 279.6, "CCSD(T)": 277.9}, "agreement": "The 5 values agree on its sign. They span 8 kJ/mol, or 3% of ωB97M-V's.", "its_parts_kJ_per_mol": {"ωB97M-V electronic energy": 291.3, "spin–orbit shift": 0.0, "PBE0-D3(BJ) zero-point energy": -10.8, "heating to 298 K": 2.3}, "PBE0-D3(BJ)_entropy_at_298_K_J_per_mol_K": 240, "ωB97M-V_Gibbs_energy_at_1_bar_kJ_per_mol": {"298 K": 211, "500 K": 163, "700 K": 117}, "D3(BJ)_dispersion's_part_of_PBE0's_value_kJ_per_mol": 47.4}, "ceilings_on_the_rate": {"method": "A rough ceiling, as no path was searched: the equilibrium constant, times the rate at which the two products would rejoin if every collision of hard spheres 5 Å across did so, and at most kT/h. A barrier to rejoining, a change of spin or the need to line up makes the real rate lower, perhaps by powers of ten. It's the forward rate alone, in the high-pressure limit, so a small molecule at a reactor's pressure can be far slower, and a surface far faster. The rates aren't checked against measurements, and an error of 10 kJ/mol changes one 8-fold at 300 °C. The methods share their entropies, whose error can be tenfold too, and isn't in the spread.", "200 °C": {"log10_of_the_rate_per_s": {"ωB97M-V": -9.4, "PBE0-D3(BJ)": -9.2, "r²SCAN-D4": -8.5, "ωB97M(2)": -9.1, "CCSD(T)": -8.9}, "spread_across_methods_in_powers_of_ten": 0.9, "in_ωB97M-V": {"set_by": "the products' parting", "ΔH_kJ_per_mol": 280, "log10_of_the_prefactor_of_exp(−ΔH/RT)_per_s": 21.5}}, "300 °C": {"log10_of_the_rate_per_s": {"ωB97M-V": -4.1, "PBE0-D3(BJ)": -3.9, "r²SCAN-D4": -3.3, "ωB97M(2)": -3.8, "CCSD(T)": -3.6}, "spread_across_methods_in_powers_of_ten": 0.7, "in_ωB97M-V": {"set_by": "the products' parting", "ΔH_kJ_per_mol": 279, "log10_of_the_prefactor_of_exp(−ΔH/RT)_per_s": 21.4}}, "400 °C": {"log10_of_the_rate_per_s": {"ωB97M-V": -0.3, "PBE0-D3(BJ)": -0.2, "r²SCAN-D4": 0.3, "ωB97M(2)": -0.1, "CCSD(T)": 0.1}, "spread_across_methods_in_powers_of_ten": 0.6, "in_ωB97M-V": {"set_by": "the products' parting", "ΔH_kJ_per_mol": 277, "log10_of_the_prefactor_of_exp(−ΔH/RT)_per_s": 21.2}}}, "species": [{"species": "[AlCl2(NEtMe)]2", "name": "dichloro(ethylmethylamido)aluminium dimer", "formula": "C6H16Al2Cl4N2", "spin": "singlet", "starts_relaxed": {"by the learned potential": 64, "by DFT, until clearly higher": 3}, "in_PBE0-D3(BJ)": {"bonds_to_the_centre": [{"ligand": "Cl", "count": 4, "distances_Å": {"Al–Cl": 2.109}, "bond_order": 0.89, "relaxed_force_constant_N_per_m": 237, "ligand's_intrinsic_charge_e": -0.39}, {"ligand": "NEtMe", "count": 2, "binds": "bridging", "distances_Å": {"Al–N": [1.941, 1.944]}, "sum_of_those_bonds'_orders": 1.0, "ligand's_intrinsic_charge_e": -0.25}], "angles_degrees": {"Cl–Al–Cl": [116], "Cl–Al–N": [111, 113], "N–Al–N": [89]}, "distance_between_the_centres_Å": 2.722, "bond_order_between_the_centres": 0.06, "centre's_charge_e": {"intrinsic": 1.01, "Bader": 2.44}, "dipole_moment_D": 1.36, "highest_filled_level_eV": -8.42, "orbital_gap_eV": 7.96, "zero_point_energy_kJ_per_mol": 611.9, "entropy_at_298_K_J_per_mol_K": 595, "strongest_harmonic_infrared_bands_[cm⁻¹,km/mol]": [[570, 152], [594, 246], [641, 241], [878, 118], [1162, 90]], "atoms_Å": "Al 0.000 0.000 0.000; Cl 0.952 -0.655 1.764; Cl 1.266 0.474 -1.619; C 0.229 3.403 0.406; C -0.964 2.738 -0.249; N -1.299 1.408 0.316; C -1.679 1.530 1.740; H 0.046 3.656 1.450; H 0.459 4.330 -0.121; H 1.115 2.767 0.352; H -1.848 3.379 -0.163; H -0.771 2.605 -1.313; H -2.039 0.577 2.126; H -2.486 2.258 1.850; H -0.831 1.835 2.352; Al -2.607 0.378 -0.686; Cl -4.429 0.111 0.342; Cl -2.759 1.091 -2.666; C -2.430 -2.593 -2.400; C -1.204 -1.893 -1.853; N -1.440 -1.170 -0.579; C -1.835 -2.114 0.489; H -2.773 -3.403 -1.756; H -2.194 -3.026 -3.373; H -3.255 -1.892 -2.544; H -0.398 -2.616 -1.690; H -0.840 -1.168 -2.581; H -1.894 -1.606 1.450; H -1.091 -2.908 0.579; H -2.811 -2.554 0.287"}}, {"species": "AlCl2(NEtMe)", "name": "dichloro(ethylmethylamido)aluminium", "formula": "C3H8AlCl2N", "spin": "singlet", "starts_relaxed": {"by the learned potential": 32, "by DFT, until clearly higher": 1}, "in_PBE0-D3(BJ)": {"bonds_to_the_centre": [{"ligand": "Cl", "count": 2, "distances_Å": {"Al–Cl": 2.085}, "bond_order": 0.94, "relaxed_force_constant_N_per_m": 265, "ligand's_intrinsic_charge_e": -0.37}, {"ligand": "NEtMe", "count": 1, "distances_Å": {"Al–N": 1.752}, "bond_order": 0.91, "relaxed_force_constant_N_per_m": 421, "ligand's_intrinsic_charge_e": -0.35}], "angles_degrees": {"Cl–Al–Cl": [119], "Cl–Al–N": [120]}, "centre's_charge_e": {"intrinsic": 1.08, "Bader": 2.4}, "dipole_moment_D": 2.38, "highest_filled_level_eV": -6.84, "orbital_gap_eV": 6.0, "zero_point_energy_kJ_per_mol": 300.5, "entropy_at_298_K_J_per_mol_K": 417, "strongest_harmonic_infrared_bands_[cm⁻¹,km/mol]": [[610, 177], [699, 56], [1051, 106], [1217, 84], [3000, 128]], "atoms_Å": "Al 0.000 0.000 0.000; Cl -1.113 1.007 -1.447; Cl 0.095 0.775 1.933; C 3.128 -2.164 0.328; C 1.629 -2.226 0.569; N 0.841 -1.484 -0.399; C 0.817 -2.075 -1.720; H 3.402 -2.584 -0.641; H 3.660 -2.730 1.095; H 3.479 -1.130 0.362; H 1.413 -1.839 1.568; H 1.300 -3.275 0.566; H 0.459 -3.112 -1.676; H 1.806 -2.085 -2.190; H 0.148 -1.519 -2.378"}}], "notes_on_the_results": {"remarks": ["The dimer is bridged by 2 NEtMe."]}, "run_times": ["search over shapes, conformers and spins, with the learned potential OrbMol-v2, 2 runs (15 to 30 atoms): 100 to 382 s each on 4 vCPUs (AMD EPYC).", "PBE0-D3(BJ) relaxations and vibrations, in the DFT code (30 atoms): 547 s on 16 vCPUs (AMD EPYC).", "single points in four functionals, with PBE0's charges and bond orders, in the DFT code (30 atoms): 160 s on 16 vCPUs (AMD EPYC).", "PBE0-D3(BJ) relaxations and vibrations, in the DFT code (15 atoms): 92 s on 8 vCPUs (AMD EPYC).", "single points in four functionals, with PBE0's charges and bond orders, in the DFT code (15 atoms): 61 s on 8 vCPUs (AMD EPYC).", "CCSD(T) in a triple-zeta basis, and MP2 in a quadruple-zeta one, in the DFT code (30 atoms): 64 s on one H200.", "CCSD(T) in a triple-zeta basis, and MP2 in a quadruple-zeta one, in the DFT code (15 atoms): 223 s on 16 vCPUs (Intel Xeon)."]}